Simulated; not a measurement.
{"formula": "Ir2Zn2B", "space_group": "Cmcm", "property": "Bader charges", "method": {"name": "r²SCAN, with Bader's analysis of the density", "program": "our DFT code", "known_error": "In our tests on over 100 crystals, our DFT code's and VASP's mean charges of an element differed by 0.01 e in the median, and by about 0.3 e at most, in perchlorates, where our DFT code's match a calculation with all the electrons."}, "notes": ["Sites are numbered by element in the order of the structure's list, and are given only where an element's atoms differ by 0.05 e or more.", "A Bader charge is not an oxidation state: in a salt it's usually smaller, and in an alloy it also counts how the atoms share the space.", "Our own script averages the atoms' charges, and gives any maximum of the density on a bond between two like atoms of a non-metal or metalloid to those atoms.", "Electrons between the atoms, as in an electride, count as an atom's unless the density has a maximum there.", "The values leave out spin–orbit coupling."], "values": {"mean_charges_e": {"Ir": -0.63, "Zn": 0.5, "B": 0.25}, "charges_of_unlike_sites_e": {"Ir1": -0.53, "Ir2": -0.65, "Ir3": -0.79, "Ir4": -0.49, "Zn1": 0.65, "Zn2": 0.4, "Zn3": 0.5, "Zn4": 0.49}, "mean_basin_volumes_Å3": {"Ir": 17.0, "Zn": 11.6, "B": 6.0}}, "structure": {"cell": {"a": 2.818, "b": 26.475, "c": 10.176}, "sites": [["Ir", "4c", 0, 0.3283, 0.25], ["Ir", "4c", 0, 0.5197, 0.25], ["Ir", "8f", 0, 0.3312, 0.5315], ["Ir", "8f", 0, 0.4254, 0.1088], ["Zn", "4a", 0, 0, 0], ["Zn", "4c", 0, 0.18, 0.25], ["Zn", "8f", 0, 0.0887, 0.1193], ["Zn", "8f", 0, 0.239, 0.6105], ["B", "4c", 0, 0.9595, 0.25], ["B", "8f", 0, 0.1388, 0.6054]], "relaxed_in": "r²SCAN", "starting_structure": "a measured one from the Crystallography Open Database"}, "ground_state": {"method": "r²SCAN", "program": "our DFT code", "energy_above_hull_meV_per_atom": 0, "magnetic_order": "none"}, "run_times": {"this_property": ["Our DFT code, r²SCAN single point with Bader charges (30 atoms, 240 k-points): 66 s on 16 vCPUs (AMD EPYC)."]}}